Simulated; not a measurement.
{"formula": "VCoRhGa", "space_group": "F-43m", "property": "relaxed structure and formation energy", "method": {"name": "r²SCAN", "program": "dft", "known_error": "On magnetic metals in our tests, it missed measured formation enthalpies by 0.08 eV per atom and volumes by 2% on average. Its competing phases and elements may have used any of our builds. Put on one zero, their energies agreed within 0.13 meV per atom in nine of ten, but about one magnetic run in fifty ended in another state."}, "notes": ["A learned potential took the relaxation's first steps, and DFT finished it. No distortion of lower symmetry was looked for, except any that an order of spins or orbitals brings, so the crystal may be unstable against one.", "The hull is built from a list of measured and predicted phases of these elements, in the same method. Most of those were relaxed by a learned potential and then loosely by DFT, which in a few left the potential's cell as it was.", "In our tests the cohesive energies of 22 transition metals missed by 0.4 eV per atom on average, and a compound carries its elements' errors in proportion.", "Our list of phases has no other structure of this formula, so none was compared.", "r²SCAN puts the magnetic metals Cr, Fe and Co too low in energy beside many of their compounds, so one that has been made can seem unstable, most of all where that element is among its competing phases. In our tests, the formation energies of CoSb, Co₂P, Zr₂Co, HfCo₂, FeGe, FeSi and Cr₃Si lay about 0.1 to 0.2 eV per atom above measured ones, but those of Pt's alloys with Cr or Fe (CrPt₃, FePt, FePt₃ and Fe₃Pt) lay about as far below.", "r²SCAN can give a metal moments that are too large, or that the real one lacks, and can choose the wrong order."], "caution": "Some of these results are doubtful; see the notes after them.", "values": {"formation_energy_eV_per_atom": -0.458, "energy_above_hull_meV_per_atom": 12, "cohesive_energy_eV_per_atom": 4.88, "band_gap_eV": 0.0, "states_at_fermi_level_per_eV_per_atom": 0.13, "unenhanced_sommerfeld_coefficient_mJ_per_K2_per_mol_of_atoms": 0.31, "density_g_per_cm3": 9.12, "volume_Å3_per_atom": 12.85, "magnetic_order": "ferromagnetic", "kind_of_order_is_decided_in_this_method": true, "net_moment_μB_per_formula_unit": 2.0, "dimensions_of_bonding": 3, "is_polar": false, "nearest_neighbours_Å": {"Co–Ga": 2.56, "V–Co": 2.56, "V–Rh": 2.56}, "neighbours": {"V": "4 Co at 2.56 Å, 4 Rh at 2.56 Å and 6 Ga at 2.95 Å", "Co": "4 V at 2.56 Å, 4 Ga at 2.56 Å and 6 Rh at 2.95 Å", "Rh": "4 V at 2.56 Å, 4 Ga at 2.56 Å and 6 Co at 2.95 Å", "Ga": "4 Co at 2.56 Å, 4 Rh at 2.56 Å and 6 V at 2.95 Å"}, "lowest_mixture_of_other_formulas": [{"formula": "Co2VGa", "space_group": "Fm-3m", "share_of_atoms": 0.5, "formation_energy_eV_per_atom": -0.318, "structure_is_from": "the Materials Project"}, {"formula": "Rh2VGa", "space_group": "I4/mmm", "share_of_atoms": 0.5, "formation_energy_eV_per_atom": -0.622, "structure_is_from": "OQMD"}], "energy_above_that_mixture_meV_per_atom": 12}, "structure": {"cell": {"a": 5.903}, "sites": [["V", "4a", 0, 0, 0], ["Co", "4c", 0.25, 0.25, 0.25], ["Rh", "4d", 0.75, 0.75, 0.75], ["Ga", "4b", 0.5, 0.5, 0.5]], "relaxed_in": "r²SCAN", "before_relaxation": {"source": "a calculated one from the Open Quantum Materials Database", "space_group": "F-43m", "cell": {"a": 5.933}, "sites": [["V", "4a", 0, 0, 0], ["Co", "4c", 0.25, 0.25, 0.25], ["Rh", "4d", 0.75, 0.75, 0.75], ["Ga", "4b", 0.5, 0.5, 0.5]]}}, "notes_on_the_results": {"notes": ["The states at the Fermi level are averaged over about 0.1 eV. Its bands overlap so little that this average may be what gives it most of them, so they and the Sommerfeld coefficient are only rough.", "The formation energy is relative to bcc V, ferromagnetic fcc Co (lower in r²SCAN than its usual form), fcc Rh and α-Ga.", "It has no gap, as the valence and conduction bands overlap, by at least 0.16 eV."]}, "run_times": {"relaxation_and_ground_state": ["The learned potential PET-OMat, first guess at the structure, which DFT may not use (4 atoms): 6 s on 4 vCPUs (AMD EPYC).", "r²SCAN single point, 11 runs: from 5 s (4 atoms, 9×9×9 k-mesh, light settings) to 59 s (8 atoms, 864 k-points, spin-polarised) on 4 vCPUs (Intel Xeon), summing to 4.2 min.", "r²SCAN single point (16 atoms, 256 k-points, spin-polarised, light settings): 19 s on 16 vCPUs (Intel Xeon).", "r²SCAN relaxation (4 atoms, 9×9×9 k-mesh, spin-polarised, 4 steps): 18 s on 4 vCPUs (Intel Xeon).", "r²SCAN relaxation, 3 runs (spin-polarised): from 17 s (4 atoms, 16×16×16 k-mesh, 2 steps) to 28 s (8 atoms, 864 k-points, 4 steps) on 16 vCPUs (Intel Xeon), summing to 62 s.", "r²SCAN single point with band energies, 3 runs (4 atoms, 16×16×16 k-mesh, spin-polarised): from 27 s (bands at 10 k-points) to 36 s (bands at 145 k-points) on 4 vCPUs (Intel Xeon), summing to 92 s.", "r²SCAN single point with band energies (4 atoms, 16×16×16 k-mesh, bands at 415 k-points, spin-polarised): 18 s on 16 vCPUs (Intel Xeon).", "Together these used 51 vCPU-minutes."]}}